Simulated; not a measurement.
{"formula": "C10H6Cl2N2S2", "space_group": "P-1", "property": "relaxed structure and formation energy", "method": {"name": "r²SCAN+rVV10", "program": "dft", "known_error": "On molecular and organic crystals with hydrogen in our tests, none with a Hubbard U, it put 14 formation energies 0.1 eV per atom below their measured enthalpies, and made volumes 5% too small, on average. Its competing phases and elements may have used any of our builds. Put on one zero, their energies agreed within 0.13 meV per atom in nine of ten, but about one magnetic run in fifty ended in another state."}, "notes": ["The hull is built from a list of measured and predicted phases of these elements, in the same method. Most of those were relaxed by a learned potential and then loosely by DFT, which in a few left the potential's cell as it was.", "The formation energy leaves out zero-point energy, which matters with so much hydrogen.", "The cohesive energy is relative to free atoms, and not to free molecules.", "An organic compound can lie far above the hull and still keep, since its bonds change only over high barriers.", "The groups are judged by their atoms' distances, and leave out bonds to metals.", "A label such as C1 counts that element's sites, in the structure's order.", "The formation energy is relative to graphite, H₂ molecules, N₂ molecules, orthorhombic S₈ and Cl₂ molecules.", "Our list of phases has no other structure of this formula, so none was compared.", "In a crystal of molecules, the gap in r²SCAN+rVV10 was typically 35 to 45% narrower than by G₀W₀ in our tests."], "structure": {"cell": {"a": 6.175, "b": 7.241, "c": 12.354, "alpha": 92.78, "beta": 99.25, "gamma": 99.7}, "sites": [["C", "2i", 0.0782, 0.4712, 0.1072], ["C", "2i", 0.0962, 0.0689, 0.914], ["C", "2i", 0.1211, 0.9001, 0.2652], ["C", "2i", 0.1394, 0.9903, 0.0989], ["C", "2i", 0.1546, 0.5721, 0.9358], ["C", "2i", 0.1672, 0.6541, 0.7671], ["C", "2i", 0.197, 0.8689, 0.3816], ["C", "2i", 0.2348, 0.5432, 0.0445], ["C", "2i", 0.2373, 0.0624, 0.0122], ["C", "2i", 0.2645, 0.7201, 0.671], ["H", "2i", 0.0721, 0.7763, 0.4159], ["H", "2i", 0.1572, 0.7966, 0.6188], ["H", "2i", 0.3541, 0.8174, 0.3919], ["H", "2i", 0.4117, 0.5735, 0.0772], ["H", "2i", 0.4151, 0.1142, 0.0249], ["H", "2i", 0.4296, 0.8046, 0.6981], ["N", "2i", 0.2552, 0.9688, 0.2008], ["N", "2i", 0.2865, 0.6417, 0.8621], ["S", "2i", 0.1214, 0.4175, 0.2429], ["S", "2i", 0.1631, 0.1464, 0.7912], ["Cl", "2i", 0.2535, 0.092, 0.4643], ["Cl", "2i", 0.2995, 0.5211, 0.5841]], "relaxed_in": "r²SCAN+rVV10", "before_relaxation": {"source": "a measured one from the Crystallography Open Database", "space_group": "P-1", "cell": {"a": 6.338, "b": 7.334, "c": 12.454, "alpha": 93.01, "beta": 100.11, "gamma": 99.65}, "sites": [["C", "2i", 0.0708, 0.4698, 0.107], ["C", "2i", 0.0908, 0.0669, 0.9143], ["C", "2i", 0.1233, 0.9044, 0.2646], ["C", "2i", 0.1378, 0.9907, 0.0985], ["C", "2i", 0.1534, 0.568, 0.9386], ["C", "2i", 0.176, 0.6494, 0.7722], ["C", "2i", 0.1981, 0.8724, 0.3804], ["C", "2i", 0.228, 0.5389, 0.0476], ["C", "2i", 0.2304, 0.0594, 0.0123], ["C", "2i", 0.2763, 0.7149, 0.6776], ["H", "2i", 0.0851, 0.7834, 0.4055], ["H", "2i", 0.1842, 0.7927, 0.6352], ["H", "2i", 0.3328, 0.8189, 0.3875], ["H", "2i", 0.3785, 0.5652, 0.0794], ["H", "2i", 0.3832, 0.0996, 0.0203], ["H", "2i", 0.4218, 0.7917, 0.7052], ["N", "2i", 0.2551, 0.9697, 0.2014], ["N", "2i", 0.291, 0.6364, 0.8681], ["S", "2i", 0.1073, 0.4169, 0.2426], ["S", "2i", 0.1555, 0.1419, 0.7923], ["Cl", "2i", 0.2503, 0.0911, 0.4639], ["Cl", "2i", 0.3022, 0.5199, 0.5905]]}}, "values": {"formation_energy_eV_per_atom": -0.025, "energy_above_hull_meV_per_atom": 277, "cohesive_energy_eV_per_atom": 5.0, "band_gap_eV": 2.53, "gap_is_direct": false, "least_direct_gap_eV": 2.59, "density_g_per_cm3": 1.79, "volume_Å3_per_atom": 12.18, "magnetic_order": "none", "covalent_groups_of_non_metals_per_formula_unit": {"C10H6Cl2N2S2": 1}, "dimensions_of_bonding": 0, "is_polar": false, "nearest_neighbours_Å": {"C–H": 1.08, "C–N": 1.3, "C–C": 1.38, "C–S": 1.73, "C–Cl": 1.82}, "neighbours": {"C1 and C2": "2 C at 1.38 to 1.43 Å (122 to 123° apart) and 1 S at 1.73 Å", "C3 and C6": "1 N at 1.30 Å, 1 C at 1.48 Å (N–C–C 123°) and 1 S at 1.75 Å", "C4 and C5": "1 N at 1.37 to 1.38 Å and 2 C at 1.39 to 1.43 Å", "C7 and C10": "2 H at 1.09 Å (111° apart), 1 C at 1.48 Å and 1 Cl at 1.82 Å (C–C–Cl 109 to 110°)", "C8 and C9": "1 H at 1.08 Å and 2 C at 1.38 to 1.39 Å (C–C–C 117°)", "H1, H2, H3, H4, H5 and H6": "1 C at 1.08 to 1.09 Å", "N1 and N2": "2 C at 1.30 to 1.38 Å (111° apart)", "S1 and S2": "2 C at 1.73 to 1.75 Å (89° apart)", "Cl1 and Cl2": "1 C at 1.82 Å"}, "lowest_mixture_of_other_formulas": [{"formula": "C", "share_of_atoms": 0.455}, {"formula": "NH4Cl", "space_group": "P-43m", "share_of_atoms": 0.409, "formation_energy_eV_per_atom": -0.706, "structure_is_from": "the Materials Project"}, {"formula": "S", "share_of_atoms": 0.068}, {"formula": "S2Cl2", "space_group": "Fdd2", "share_of_atoms": 0.045, "formation_energy_eV_per_atom": -0.269, "structure_is_from": "the Materials Project"}, {"formula": "N2", "space_group": "P4_2/mnm", "share_of_atoms": 0.023, "formation_energy_eV_per_atom": -0.047, "structure_is_from": "the Materials Project"}], "energy_above_that_mixture_meV_per_atom": 277}, "measured": ["Measured at 153 K: a = 6.338 Å, b = 7.334 Å, c = 12.454 Å, α = 93.01°, β = 100.11° and γ = 99.65° (Journal of Organic Chemistry, 2010; COD 4025175). The relaxed volume is 4.3% smaller. In the measured cell, the relaxed fractional coordinates put every atom but H within 0.12 Å of its measured place, and every H within 0.25 Å. A measured place of H is often rough, above all where it was found with X-rays, which hardly see H and put it too near the atom that it is bonded to.", "Measured: volume 12.72 Å³/atom (153 K, diffraction)."], "notes_on_the_results": {"notes": ["DFT reaches this structure both by itself and after a learned potential has taken the relaxation's first steps. No distortion of lower symmetry was looked for, except any that an order of spins or orbitals brings, so the crystal may be unstable against one.", "The strongest bonds, judged by their lengths, form separate C₁₀H₆N₂S₂Cl₂ groups, and the shortest contact between those is H–H at 2.22 Å. Between atoms other than H it is Cl–Cl at 3.32 Å.", "No moments survive from a start with parallel spins.", "The band gap is indirect, from the zone-boundary point k = (0.5, 0, 0) to the zone-boundary point k = (0, 0, 0.5). The least direct gap lies at the zone-boundary point k = (0, 0, 0.5). Here k is in the reciprocal axes of the conventional cell."]}, "run_times": {"relaxation_and_ground_state": ["The learned potential PET-MAD, first guess at the structure, which DFT may not use (44 atoms): 32 s on 4 vCPUs (AMD EPYC).", "r²SCAN+rVV10 single point, 2 runs (44 atoms, 18 k-points, spin-polarised): 11 to 14 s each on 16 vCPUs (AMD EPYC).", "r²SCAN+rVV10 relaxation, 4 runs (44 atoms): from 13 s (12 k-points, 8 steps) to 34 s (18 k-points, 6 steps) on 16 vCPUs, summing to 88 s.", "r²SCAN+rVV10 single point with band energies, 2 runs (44 atoms, 24 k-points): 13 s (bands at 29 k-points) and 21 s (bands at 81 k-points) on 16 vCPUs (AMD EPYC).", "Together these used 41 vCPU-minutes."]}}